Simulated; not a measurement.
{"formula": "La3Rh2Ga3", "space_group": "P-62m", "property": "optical response and colour of a metal", "method": {"name": "r²SCAN", "program": "dft", "known_error": "In our tests on 21 metals, its reflectance near 633 nm missed the measured one by 4 percentage points in the median, but by 19 to 28 in copper, TiN and AuAl₂, and in an earlier test by 38 in VN."}, "notes": ["The spectrum is that of independent particles, without local fields or spin–orbit coupling. The free electrons' damping isn't calculated, but taken as 0.1 eV. The transitions between bands are smeared by 0.1 eV, and their lifetimes, which would smooth peaks and dips, are left out.", "A reflectance is a flat surface's at normal incidence, and the colour is that of its mirror reflection in daylight. They and ε are means over polarisations. The film is free-standing and has that mean ε, and the sunlight is AM1.5G. The sphere is far smaller than the wavelength, and a value for a range is a mean over photon energy. The dip is the lowest clear local minimum from 390 to 750 nm, and its place is only rough.", "r²SCAN misplaces the f levels of La, so the transitions from or to them are unreliable.", "The lowest plasmon is taken as the first energy at which ε₁ rises through zero with an ε₂ under 2, or under 5 if that zero is sharp. The strongest peak of energy loss can lie far higher."], "caution": "The crystal's structure or ground state is in some doubt; see the notes after the results.", "values": {"unscreened_plasma_energy_of_free_electrons_eV": 3.44, "least_unscreened_plasma_energy_over_polarisations_eV": 2.78, "polarisation_of_plasmon_and_onset": "along c", "lowest_plasmon_eV": 6.13, "interband_onset_eV": null, "reflectance_percent": {"450 nm": 47, "550 nm": 57, "633 nm": 58, "650 nm": 59}, "permittivity_at_633_nm": {"ε1": -5.6, "ε2": 15}, "dip_in_reflectance": {"wavelength_nm": 460, "reflectance_percent": 47}, "interband_ε2": {"0.5 eV": 71, "0.75 eV": 45, "1 eV": 34, "1.25 eV": 34, "1.5 eV": 30, "2 eV": 15, "3 eV": 12, "5 eV": 5.7}, "plasmonic_quality_−ε1/ε2_at_633_nm": 0.36, "colour_CIELAB": {"L*": 80, "a*": -2, "b*": 8, "C*": 8}, "sunlight_absorbed_by_an_opaque_piece_percent": 39, "daylight_through_a_10_nm_film_percent": 29, "width_of_hyperbolic_range_eV": 0.0, "absorption_of_a_small_sphere_in_water_um2_per_um3": {"400 to 700 nm": 20, "700 to 1350 nm": 5.1}, "mean_interband_ε2_from_800_to_2500_nm": 39}, "structure": {"cell": {"a": 7.468, "c": 4.106}, "sites": [["La", "3f", 0.3582, 0, 0], ["Rh", "2d", "1/3", "2/3", 0.5], ["Ga", "3g", 0.6811, 0, 0.5]], "relaxed_in": "r²SCAN", "starting_structure": "a guess, made by putting other elements into a known structure and scaling its cell"}, "ground_state": {"method": "r²SCAN", "program": "dft", "energy_above_hull_meV_per_atom": 139, "magnetic_order": "none"}, "notes_on_the_results": {"notes": ["The free electrons' plasma energy is 3.44 eV (2.8 across c and 4.5 along c). The plasmon is given for light polarised along c, where the crystal conducts best. That polarisation's ε₁ first rises through zero at 1.98 eV, but with an ε₂ of 15 that is too damped to count as a plasmon. The lowest zero that is sharp, or has little loss, is the plasmon at 6.13 eV. By axis, the lowest plasmons are: 6.17 eV across c and 6.13 eV (a zero at 1.98 eV is too damped) along c.", "Up to 8 eV, the mean ε₂ of the transitions between bands has a local peak of 4.6 at 7.2 eV. For light polarised along c, the ε₂ of the transitions between bands is already over 1 at 0.3 eV, the lowest energy that is looked at, so no onset is given. A clear window, in which it stays under 1 just above the plasmon, is looked for only where the plasmon lies under 5 eV.", "At 633 nm, by axis, ε is −8.2 + 15i across c and −0.17 + 15i along c. Depending on the polarisation, it reflects 62% across c and 50% along c, a contrast of 13 points by the unrounded values.", "The absorption of a small sphere of it in water has no strong, clear peak between 0.5 and 5 eV, but rises to 86 μm² per μm³ by 5 eV. The sphere's plasmon needs ε₁ near −3.5 and a small ε₂.", "From 6.41 eV to 7.08 eV, ε₁ is negative for one polarisation and positive for another, and that is the widest of several such stretches. But to count as hyperbolic it has to be larger in size than ε₂ in both, and no such range is 0.05 eV wide. Within that stretch it comes nearest at 6.92 eV, where ε is −0.83 + 3.9i across c and 0.69 + 4.9i along c.", "The remaining notes are on the crystal's structure and ground state.", "The crystal's relaxation moved far from the starting structure."]}, "run_times": {"this_property": ["r²SCAN single point with independent-particle optics (8 atoms, 396 k-points, 157 bands, k·p interpolation between the k-points): 2.4 min on 4 vCPUs (Intel Xeon)."]}}